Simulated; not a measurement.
{"reaction": "AsH2(CF3) → AsH + CHF3", "what": "Reductive elimination of H–CF3 from (trifluoromethyl)arsine, in the gas", "ligands": {"CF3": "trifluoromethyl"}, "about": "Each species is calculated as one uncharged molecule in vacuum, in its lowest form found, whatever its form in a real solid, liquid or vapour. Molecules are chosen to fill series, and some have never been made.", "series": ["Reductive elimination of H–CF3 from MH2(CF3), in the gas", "Reductive elimination of H–X from AsH2X, in the gas"], "method": {"program": "The DFT code, in Gaussian basis sets, with all electrons and scalar relativity (X2C).", "structures": "Shapes, conformers and spins were searched with the learned potential OrbMol-v2. The lowest few of each spin were then relaxed in PBE0-D3(BJ), which also gave the harmonic vibrations. That used x2c-TZVPPall on C and H, and the energies' basis on other atoms.", "energies": "Single points on those structures, each with a search for lower electronic states, in x2c-TZVPPall (quadruple zeta from K on) with added diffuse functions, and with no counterpoise correction. Open shells are unrestricted, and so is a singlet where that lowers it. Each species has the spin that is lowest in ωB97M-V, which is the main method. ωB97M(2) is a double hybrid.", "CCSD(T)": "On restricted Hartree–Fock orbitals, in x2c-TZVPPall, plus MP2's change on going to x2c-QZVPPall with added diffuse functions. Hf to Hg instead have cc-pwCVTZ-PP and cc-pwCVQZ-PP, with core potentials. The valence is correlated, with any shells just under it, and the rest is frozen. It isn't extrapolated to a complete basis.", "thermal_terms": "An ideal gas at 1 bar, of rigid rotors with PBE0-D3(BJ)'s unscaled harmonic vibrations. The entropy of modes under about 100 cm⁻¹ is damped by Grimme's formula. Only one conformer counts, so entropies and free energies of floppy molecules are rough. All the methods share these terms, and the spin–orbit shift.", "charges_and_bond_orders": "Intrinsic charges and spin populations come from the DFT code's own form of intrinsic atomic orbitals, and bond orders are Wiberg–Mayer indices in similar orbitals.", "spin_orbit_coupling": "Only degenerate radicals' first-order lowering is counted, from their PBE0 orbitals, or for a free atom from the DFT code's built-in PBE atom."}, "check_against_measurements": "This reaction counts as unchecked, as the check had too few cases like it. On 16 measured enthalpies of reductive elimination (of H2, CH4, SiH4 or a halogen, mostly from groups 13 and 14), ωB97M-V is off by a mean of 11 kJ/mol (3.7%), and passes the marks that were set beforehand.", "check_of_the_search": "Of 139 random reactions that were searched again, with 2.5 times the effort and other random starts, 0 of 263 species and 2 of 32 saddles came out over 4 kJ/mol lower. The largest fall in a barrier was 41 kJ/mol (13%). The reaction enthalpies moved by a mean of 0.1 kJ/mol (0.04%). That leaves out 1 whose repeat hadn't ended.", "products_less_reactants": {"enthalpy_at_298_K_kJ_per_mol": {"ωB97M-V": 112.4, "PBE0-D3(BJ)": 113.6, "r²SCAN-D4": 117.4, "ωB97M(2)": 116.5, "CCSD(T)": 106.1}, "agreement": "The 5 values agree on its sign. They span 11 kJ/mol, or 10% of ωB97M-V's.", "its_parts_kJ_per_mol": {"ωB97M-V electronic energy": 108.7, "spin–orbit shift": -0.7, "PBE0-D3(BJ) zero-point energy": 1.2, "heating to 298 K": 3.4}, "PBE0-D3(BJ)_entropy_at_298_K_J_per_mol_K": 141, "ωB97M-V_Gibbs_energy_at_1_bar_kJ_per_mol": {"298 K": 70, "500 K": 42, "700 K": 15}, "D3(BJ)_dispersion's_part_of_PBE0's_value_kJ_per_mol": 5.8}, "barrier": {"path": "One step, in the reactant's spin, in which a hydrogen moves from the centre to the ligand, which leaves. No other mechanism was searched, and one may be faster. No saddle in the product's spin was searched, nor the crossing to it, so the real rate may be higher or lower by powers of ten.", "search": "It's the lowest found in 16 tries with the learned potential OrbMol-v2, refined in PBE0-D3(BJ). It was followed downhill to both sides in PBE0-D3(BJ) too.", "check_against_measurements": "This reaction counts as unchecked, as the check had too few cases like it. A check on 9 measured activation energies (of β-hydride elimination from alkyls of B, Al and Ga, and of the decay of SiH4, Si2H6 and GeH4) missed its marks, as only 5 gave a saddle in PBE0. With ωB97M-V added for such saddles, 9 of the same cases give one, and ωB97M-V is off by a mean of 10 kJ/mol (6.3%), and most on Si2H6, whose saddle lies under its products. Its changes between like molecules are 83% off, and too few are clear for a verdict.", "notes": ["The saddle is a singlet, and leads to products of that spin or to their complex. Reaching the triplet product needs a change of spin, and a saddle in that spin may lie lower."], "from_the_separate_reactants_to_the_saddle_without_tunnelling": {"enthalpy_at_298_K_kJ_per_mol": {"ωB97M-V": 248.4, "PBE0-D3(BJ)": 247.1, "r²SCAN-D4": 246.6, "ωB97M(2)": 252.4, "CCSD(T)": 249.9}, "agreement": "The 5 values agree on its sign. They span 6 kJ/mol, or 2% of ωB97M-V's.", "its_parts_kJ_per_mol": {"ωB97M-V electronic energy": 253.6, "spin–orbit shift": 0.0, "PBE0-D3(BJ) zero-point energy": -4.7, "heating to 298 K": -0.5}, "PBE0-D3(BJ)_entropy_at_298_K_J_per_mol_K": 6, "ωB97M-V_Gibbs_energy_at_1_bar_kJ_per_mol": {"298 K": 247, "500 K": 246, "700 K": 246}, "D3(BJ)_dispersion's_part_of_PBE0's_value_kJ_per_mol": 0.2}, "saddle_in_PBE0-D3(BJ)": {"imaginary_wavenumber_cm⁻¹": 452, "breaking": [{"bond": "As–H", "length_Å": 1.659, "order": 0.43}, {"bond": "As–C", "length_Å": 2.489, "order": 0.43}], "forming": [{"bond": "C–H", "length_Å": 1.286, "order": 0.5}], "moving_hydrogen's_intrinsic_charge_e": 0.12, "centre's_intrinsic_charge_e": -0.09, "atoms_Å": "As 0.000 0.000 0.000; H -1.078 -0.850 0.931; H -1.239 0.399 -0.790; F -2.374 -1.201 2.276; C -1.554 -0.202 1.934; F -0.688 -0.031 2.913; F -2.286 0.875 1.755"}}, "rates": {"method": "Transition-state theory for this one path, with no tunnelling or recrossing. It's capped where the step or its reverse would outrun the collisions of hard spheres 5 Å across. No saddle in the product's spin was searched, nor the crossing to it, so the real rate may be higher or lower by powers of ten. It's the forward rate alone, in the high-pressure limit, so a small molecule at a reactor's pressure can be far slower, and a surface far faster. The rates aren't checked against measurements, and an error of 10 kJ/mol changes one 8-fold at 300 °C. The methods share their entropies, whose error can be tenfold too, and isn't in the spread.", "200 °C": {"log10_of_the_rate_per_s": {"ωB97M-V": -14.2, "PBE0-D3(BJ)": -14.0, "r²SCAN-D4": -14.0, "ωB97M(2)": -14.6, "CCSD(T)": -14.3}, "spread_across_methods_in_powers_of_ten": 0.6, "in_ωB97M-V": {"set_by": "the saddle", "ΔH_kJ_per_mol": 247, "log10_of_the_prefactor_of_exp(−ΔH/RT)_per_s": 13.1}}, "300 °C": {"log10_of_the_rate_per_s": {"ωB97M-V": -9.3, "PBE0-D3(BJ)": -9.2, "r²SCAN-D4": -9.2, "ωB97M(2)": -9.7, "CCSD(T)": -9.5}, "spread_across_methods_in_powers_of_ten": 0.5, "in_ωB97M-V": {"set_by": "the saddle", "ΔH_kJ_per_mol": 247, "log10_of_the_prefactor_of_exp(−ΔH/RT)_per_s": 13.2}}, "400 °C": {"log10_of_the_rate_per_s": {"ωB97M-V": -5.9, "PBE0-D3(BJ)": -5.8, "r²SCAN-D4": -5.8, "ωB97M(2)": -6.2, "CCSD(T)": -6.0}, "spread_across_methods_in_powers_of_ten": 0.4, "in_ωB97M-V": {"set_by": "the saddle", "ΔH_kJ_per_mol": 246, "log10_of_the_prefactor_of_exp(−ΔH/RT)_per_s": 13.2}}}, "species": [{"species": "AsH2(CF3)", "name": "(trifluoromethyl)arsine", "formula": "CH2AsF3", "spin": "singlet", "starts_relaxed": {"by the learned potential": 24, "by DFT, until clearly higher": 4}, "in_PBE0-D3(BJ)": {"bonds_to_the_centre": [{"ligand": "H", "count": 2, "distances_Å": {"As–H": 1.517}, "bond_order": 0.98, "relaxed_force_constant_N_per_m": 287, "ligand's_intrinsic_charge_e": 0.0}, {"ligand": "CF3", "count": 1, "distances_Å": {"As–C": 2.006}, "bond_order": 0.91, "relaxed_force_constant_N_per_m": 229, "ligand's_intrinsic_charge_e": -0.19}], "angles_degrees": {"C–As–H": [92], "H–As–H": [92]}, "centre's_charge_e": {"intrinsic": 0.19, "Bader": 0.88}, "dipole_moment_D": 1.89, "highest_filled_level_eV": -8.45, "orbital_gap_eV": 7.85, "zero_point_energy_kJ_per_mol": 78.4, "entropy_at_298_K_J_per_mol_K": 326, "strongest_harmonic_infrared_bands_[cm⁻¹,km/mol]": [[732, 28], [1156, 528], [1175, 219], [2212, 61], [2225, 74]], "atoms_Å": "As 0.000 0.000 0.000; H 0.169 -1.507 0.055; H -1.169 -0.107 -0.960; F -2.177 -0.953 1.549; C -1.224 -0.017 1.589; F -0.517 -0.218 2.710; F -1.837 1.168 1.709"}}, {"species": "AsH", "name": "arsenic monohydride", "formula": "HAs", "spin": "triplet", "⟨S²⟩_in_ωB97M-V": 2.004, "spins_tried": ["singlet", "triplet"], "starts_relaxed": {"by the learned potential": 18, "by DFT, until clearly higher": 2}, "in_PBE0-D3(BJ)": {"bonds_to_the_centre": [{"ligand": "H", "count": 1, "distances_Å": {"As–H": 1.528}, "bond_order": 1.0, "relaxed_force_constant_N_per_m": 274, "ligand's_intrinsic_charge_e": -0.01}], "centre's_charge_e": {"intrinsic": 0.01, "Bader": 0.28}, "centre's_intrinsic_spin_population": 2.05, "dipole_moment_D": 0.14, "highest_filled_level_eV": -6.99, "orbital_gap_eV": 4.14, "zero_point_energy_kJ_per_mol": 12.9, "entropy_at_298_K_J_per_mol_K": 208, "strongest_harmonic_infrared_bands_[cm⁻¹,km/mol]": [[2162, 119]], "atoms_Å": "As 0.000 0.000 0.000; H -1.428 -0.419 0.349"}}, {"species": "CHF3", "name": "trifluoromethane", "formula": "CHF3", "smiles": "FC(F)F", "spin": "singlet"}], "run_times": ["search over shapes, conformers and spins, with the learned potential OrbMol-v2, 3 runs (2 to 7 atoms): 13 to 35 s each on 4 vCPUs (AMD EPYC).", "PBE0-D3(BJ) relaxations and vibrations, in the DFT code, 3 runs (2 to 7 atoms): 11 to 222 s each on 4 vCPUs (AMD EPYC).", "single points in four functionals, with PBE0's charges and bond orders, in the DFT code, 4 runs (2 to 7 atoms): 10 to 135 s each on 4 vCPUs (AMD EPYC).", "CCSD(T) in a triple-zeta basis, and MP2 in a quadruple-zeta one, in the DFT code, 2 runs (7 atoms): 33 to 51 s each on 8 vCPUs (AMD EPYC).", "CCSD(T) in a triple-zeta basis, and MP2 in a quadruple-zeta one, in the DFT code, 2 runs (2 to 5 atoms): 4 to 17 s each on 4 vCPUs (AMD EPYC).", "search for the saddle point, with the learned potential OrbMol-v2 (7 atoms): 59 s on 4 vCPUs (AMD EPYC).", "PBE0-D3(BJ) saddle search and vibrations, in the DFT code (7 atoms): 235 s on 4 vCPUs (AMD EPYC)."]}